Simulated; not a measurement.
{"formula": "BiGa3(BO3)4", "space_group": "R32", "property": "Seebeck coefficient against doping and temperature", "of": {"carriers": "electrons"}, "method": {"name": "Boltzmann equation at a constant relaxation time, on r²SCAN's bands with spin–orbit coupling", "program": "The DFT code and BoltzTraP2 26.3.1", "known_error": "In our only tests with gaps over 1 eV in r²SCAN, on three oxides and TiCoSb, whose gaps reach 2.2 eV, it fell short of all 14 measured coefficients, typically by a third."}, "notes": ["BoltzTraP2 interpolated the bands from 143 k-points that symmetry leaves distinct, and misses further points near the edges by about 2 meV.", "Each mass is that of one parabolic band with as many electrons and the same conductivity or Seebeck coefficient.", "The values without an axis are for grains of all orientations side by side.", "While one sign of carrier conducts, the coefficient depends on how the relaxation time changes with energy, and not on its length. The second set of values has scattering in proportion to the density of states, which in doped crystals missed measurements by more, nearly always falling short, and sometimes had the wrong sign.", "Doping only moves the Fermi level in the static crystal's bands, which is crude at 10²¹ per cm³. Phonon drag and polarons are left out, and whether the crystal can be so doped or so heated isn't calculated.", "The remaining notes are on the crystal's structure and ground state.", "With spin–orbit coupling a gap in r²SCAN is usually too narrow, so it needn't be nearer the real one than the gap without."], "caution": "Some of these results are doubtful; see the notes after them.", "structure": {"cell": {"a": 9.512, "c": 7.479}, "sites": [["Bi", "3a", 0, 0, 0], ["Ga", "9d", 0.5529, 0, 0], ["B", "3b", 0, 0, 0.5], ["B", "9e", 0.4455, 0, 0.5], ["O", "9e", 0.5905, 0, 0.5], ["O", "9e", 0.8545, 0, 0.5], ["O", "18f", 0.0285, 0.2165, 0.1867]], "relaxed_in": "r²SCAN", "starting_structure": "a calculated one from the Alexandria database"}, "values": {"net_doping_per_cm3": [1e+18, 1e+19, 1e+20, 1e+21], "seebeck_coefficient_microvolt_per_K": {"300 K": [-724, -526, -328, -131], "600 K": [-771, -573, -374, -173], "900 K": [-792, -593, -395, -193]}, "seebeck_coefficient_with_scattering_by_density_of_states_microvolt_per_K": {"300 K": [-716, -518, -321, -134], "600 K": [-779, -581, -382, -186], "900 K": [-817, -618, -420, -223]}, "seebeck_coefficient_by_axis_microvolt_per_K": {"a": {"300 K": [-728, -529, -331, -132], "600 K": [-772, -573, -374, -173], "900 K": [-792, -594, -395, -194]}, "c": {"300 K": [-718, -520, -322, -128], "600 K": [-770, -572, -373, -174], "900 K": [-791, -592, -393, -192]}}, "conductivity_over_relaxation_time_1e18_per_ohm_m_s": {"300 K": [0.0073, 0.073, 0.72, 6.5], "600 K": [0.0059, 0.059, 0.59, 5.5], "900 K": [0.005, 0.05, 0.5, 4.7]}, "conductivity_over_relaxation_time_by_axis_1e18_per_ohm_m_s": {"a": {"300 K": [0.0073, 0.073, 0.72, 6.7], "600 K": [0.006, 0.06, 0.59, 5.5], "900 K": [0.0051, 0.051, 0.51, 4.8]}, "c": {"300 K": [0.0073, 0.073, 0.72, 6.3], "600 K": [0.0058, 0.058, 0.57, 5.3], "900 K": [0.0049, 0.049, 0.49, 4.6]}}, "fermi_level_above_the_conduction_band_bottom_eV": {"300 K": [-0.17, -0.11, -0.04, 0.03], "600 K": [-0.37, -0.25, -0.13, 0.0], "900 K": [-0.59, -0.41, -0.23, -0.04]}, "conductivity_mass_in_electron_masses": {"300 K": [3.9, 3.9, 3.9, 4.3], "600 K": [4.8, 4.8, 4.8, 5.2], "900 K": [5.6, 5.6, 5.6, 6.0]}, "seebeck_mass_in_electron_masses": {"300 K": [6.0, 6.0, 5.9, 5.1], "600 K": [4.3, 4.3, 4.2, 3.8], "900 K": [3.4, 3.4, 3.3, 3.0]}, "highest_power_factor_over_relaxation_time_1e10_W_per_m_K2_s": {"300 K": 12, "600 K": 17, "900 K": 17}, "doping_at_that_power_factor_per_cm3": {"300 K": 6e+20, "600 K": 8e+20, "900 K": 1e+21}, "seebeck_coefficient_at_that_power_factor_microvolt_per_K": {"300 K": -180, "600 K": -190, "900 K": -193}, "gap_of_these_bands_eV": 3.54}, "ground_state": {"method": "r²SCAN", "program": "dft", "energy_above_hull_meV_per_atom": 8, "magnetic_order": "none"}, "notes_on_the_results": {"notes": ["The bands have a gap of 3.54 eV, against a gap of 4.58 eV without spin–orbit coupling.", "Within 0.3 eV of their bottom, the conduction bands have minima at a point near k = (0, 0.01, 0.74) (2 valleys, in one spin–orbit branch) and at a point near k = (0.38, 0.62, 0.21) (2 valleys, in one spin–orbit branch). Here k is in the reciprocal axes of the conventional cell. Valleys with a barrier of under 15 meV between them count as one. Where the coupling parts the spins, a valley that is named for a point may lie beside it.", "The highest power factor is sought among the dopings of 10¹⁷ to 10²¹ per cm³ that give the coefficient the carriers' own sign, and leave the Fermi level within 0.5 eV of the gap. At 900 K it is still rising at one of those limits.", "The remaining notes are on the crystal's structure and ground state.", "Without spin–orbit coupling, a wide gap in r²SCAN of an oxide of Bi is typically within about 10% of the measured edge of absorption."]}, "run_times": {"this_property": ["r²SCAN+SOC single point with band energies, 2 runs (20 atoms, 54 k-points): 21 s (bands at 32 k-points) and 48 s (bands at 143 k-points) on 16 vCPUs (AMD EPYC).", "BoltzTraP2, band interpolation and Boltzmann transport (20 atoms, 14 bands, 143 irreducible k-points): 8 s on 4 vCPUs (Intel Xeon).", "BoltzTraP2, band interpolation and search for valleys (20 atoms, 14 bands, 143 irreducible k-points): 3 s on 4 vCPUs (Intel Xeon).", "Together these used 19 vCPU-minutes."]}}